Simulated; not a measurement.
{"formula": "Rb2ZnTiS4", "space_group": "Fddd", "property": "band gap under pressure", "method": {"name": "r²SCAN+rVV10, from cells of slightly less and more volume with the shape and atoms relaxed, at 0 K", "program": "dft", "known_error": "In our tests of r²SCAN on nine mostly stiff crystals without moments, the gap's dE/d ln V was on average 1.0 eV from the measured one and its dE/dP 7 meV per GPa, though a soft crystal's error per GPa can be many times that."}, "notes": ["The remaining notes are on the crystal's structure and ground state.", "The gap in r²SCAN+rVV10 is typically 20 to 30% too narrow, by our tests."], "caution": "Some of these results are doubtful; see the notes after them.", "structure": {"origin_choice": 2, "cell": {"a": 5.668, "b": 13.314, "c": 23.491}, "sites": [["Rb", "16g", 0.125, 0.125, 0.4466], ["Zn", "8a", 0.125, 0.125, 0.125], ["Ti", "8b", 0.125, 0.125, 0.625], ["S", "32h", 0.1142, 0.2777, 0.9287]], "relaxed_in": "r²SCAN+rVV10", "starting_structure": "a guess, made by putting other elements into another crystal's structure, and relaxing or resizing it with learned potentials"}, "values": {"gap_slope_with_pressure_meV_per_GPa": -7.1, "gap_slope_with_log_volume_eV": 0.14, "least_direct_gap_slope_with_log_volume_eV": 0.14, "hydrostatic_bulk_modulus_GPa": 19.8}, "ground_state": {"method": "r²SCAN+rVV10", "program": "dft", "energy_above_hull_meV_per_atom": 9, "band_gap_eV": 2.64, "magnetic_order": "none"}, "notes_on_the_results": {"notes": ["With 2% less and more volume (steps of 0.02 in ln V), and the shape and atoms relaxed, the pressure changes by +0.42 and −0.37 GPa, which is a bulk modulus of 19.8 GPa. Each 1% of volume changes a by 0.12%, b by 0.48% and c by 0.40%.", "The r²SCAN+rVV10 gap changes by −3 meV when squeezed and by +2 meV when stretched, so dE/d ln V is 0.14 eV and dE/dP is −7.1 meV per GPa.", "The gap stays direct, so the least direct gap has nearly the same slope.", "A slope of under 1 eV in the volume is within the method's error, so even its sign is unsure."]}, "run_times": {"this_property": ["r²SCAN+rVV10 relaxation in a fixed cell, 8 runs (16 atoms, 120 k-points): from 6 s (1 step) to 13 s (3 steps) on 16 vCPUs (AMD EPYC), summing to 70 s.", "r²SCAN+rVV10 single point with band energies, 3 runs (16 atoms, 20 k-points, bands at 21 k-points): 4 to 8 s each on 16 vCPUs, summing to 16 s.", "Together these used 23 vCPU-minutes."]}}